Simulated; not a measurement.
{"formula": "AgGaTe2", "space_group": "I-42d", "property": "point defect", "of": {"defect": "Si on Ga's site"}, "method": {"name": "DD-RSH-CAM supercell at one k-point, with the atoms relaxed from where r²SCAN+rVV10 left them after a search in PBEsol, and corrected for its size, with r²SCAN+rVV10's changes of energy in a larger supercell of 96 atoms", "program": "VASP 6.6.1, with our DFT code for the band gap and the permittivities, and pydefect 0.10.1 for the correction", "known_error": "Seventeen donors' levels were 0.19 eV from measured ones on average, but the six deeper than 0.1 eV were 0.4 off and the worst 1.7; those tests had no larger supercell and no relaxation in the hybrid."}, "notes": ["Charges from +1 to −1 were calculated, in a supercell of 48 atoms whose images lie 11.7 Å apart. There, at one mean-value k-point, away from Γ, VASP relaxed twelve defect structures with PBEsol, and then, with r²SCAN+rVV10, the best at each charge that the defect held. A relaxation stops, often at its first step in the second functional, once it is predicted to gain under 4 meV more in the first or 8 meV in the second, and that gain is counted. One that runs out of steps may have up to 50 meV left. The size correction (after Kumagai and Oba) uses a static permittivity of 11.9 to 12.3 by axis.", "Only the nearest neighbours are listed, so longer bonds may be left out.", "The remaining notes are on the crystal's structure and ground state.", "r²SCAN+rVV10 puts Cu's and Ag's filled d levels too high, so such a compound's gap is typically 0.6 to 1.1 eV too narrow, and can close.", "With spin–orbit coupling a gap in r²SCAN+rVV10 is usually too narrow, so it needn't be nearer the real one than the gap without."], "caution": "The crystal's structure or ground state is in some doubt; see the notes after the results.", "structure": {"cell": {"a": 6.327, "c": 12.049}, "sites": [["Ag", "4a", 0, 0, 0], ["Ga", "4b", 0, 0, 0.5], ["Te", "8d", 0.2685, 0.25, 0.125]], "relaxed_in": "r²SCAN+rVV10", "starting_structure": "a measured one from the Crystallography Open Database"}, "values": {"host_band_gap_eV": 1.59, "stable_charges": [1, -1], "further_charges_may_be_stable": true, "transition_levels": [{"charges": "+1/-1", "above_valence_band_eV": 1.36, "below_conduction_band_eV": 0.22}]}, "ground_state": {"method": "r²SCAN+rVV10", "program": "our DFT code", "energy_above_hull_meV_per_atom": 0, "magnetic_order": "none"}, "notes_on_the_results": {"notes": ["VASP then relaxed the perfect cell and three of the defect's structures in DD-RSH-CAM, on the same lattice but without dispersion forces. The perfect cell's atoms moved by up to 0.03 Å, which gained 0.04 eV, and the defect's structures were given the same moves beforehand. The valence-band top is the perfect cell's highest level, moved by r²SCAN's step from its k-point to the true top. The gap of 1.59 eV is DD-RSH-CAM's by our DFT code on r²SCAN's structure, plus the 0.05 eV by which relaxing widened it at the cell's k-point. These values leave out spin–orbit coupling, which narrows the ground state's gap by 0.18 eV. DD-RSH-CAM's share of exact exchange falls from 100% at short range to 10% at long range, which is the inverse of the crystal's electronic permittivity, and is half way between at 0.4 Å.", "With r²SCAN+rVV10, VASP also relaxed the states that are stable or nearly so in a larger supercell, of 96 atoms whose images lie 14.7 Å apart, and corrected them likewise. That changed their energies by +0.01 eV at +1, −0.01 eV at 0 and +0.06 eV at −1. DD-RSH-CAM wasn't run in that cell, and its energies at those charges are given the same changes.", "As the Fermi level rises through the gap, the defect's charge goes from +1 to −1. (+1/−1) lies 1.36 eV above the valence-band top and 0.22 eV below the conduction-band bottom. It takes more than one electron at once, but there the charge 0 lies 0.08 eV higher, so near that a negative U isn't shown.", "Counting from the valence-band top, the study from r²SCAN+rVV10's energies, in HSE06's gap of 1.2 eV, has (+1/−1) at 1.12 eV. That puts (+1/−1) 0.12 eV below HSE06's conduction-band bottom.", "At a charge of +1, it has 4 Te at 2.53 Å, where Ga had 4 Te at 2.62 Å. At a charge of −1, it has 3 Te at 2.65 Å and 2 Ag at 2.74 to 3.12 Å, where Ga had 4 Te at 2.62 Å (of which 1 Te is now 4.17 Å away), and lies 1.9 Å off the site.", "The defect's own relaxation in DD-RSH-CAM gained 0.01 eV at +1, 0.00 eV at 0 and 0.04 eV at −1.", "The following capture's numbers are only for information, and aren't settled, since one of its two states isn't counted as stable. At a charge of −1 the defect can capture a hole from the valence-band top, which frees 1.29 eV. The atoms then rearrange, by 14.3 amu^½ Å in mass-weighted distance, and give 0.78 eV to phonons, so the emission peaks at 0.50 eV. Of that relaxation, 0.03 eV is the correction for the cell's size, mostly for the ions' polarisation beyond it. The motion and its forces are only those within the cell. An atom moves by 1.5 Å or more, so that distance is too long if a like site lies nearer. By the forces that set off that motion, the phonons' mean energy is 9 meV, and so the Huang–Rhys factor is 87. That makes the band 0.20 eV wide at half its height in the cold, and 0.48 eV at 300 K. The two states' parabolas cross 0.08 eV up, which is the classical barrier to capture without light. Any error in DD-RSH-CAM's gap passes into these energies. This capture is at the level (0/−1), 1.29 eV above the valence-band top and 0.30 eV below the conduction-band bottom. That isn't among the levels above, since the state at a charge of 0 misses being stable by 0.08 eV where it comes nearest. In that state, with one unpaired electron and 77% of the atoms' spin on one Si and four Te, it has 4 Te at 2.63 Å, where Ga had 4 Te at 2.62 Å.", "The remaining notes are on the crystal's structure and ground state.", "Learned potentials relaxed some other structures of this formula and put them higher, and DFT didn't calculate them, so one may still be lower."]}, "run_times": {"this_property": ["Our DFT code, r²SCAN DFPT permittivity and Born charges with their ground state (8 atoms, 147 k-points, further k-points of its own for the field's response): 41 s on 16 vCPUs (AMD EPYC).", "Our DFT code, RPA@r²SCAN dielectric matrix at one q-point with its ground state (8 atoms, 4 k-points, 1,006 empty bands, 150 eV screening cutoff): 17 s on 16 vCPUs (AMD EPYC).", "Our DFT code, DD-RSH-CAM single point (8 atoms, 75 k-points): 32 s on 16 vCPUs (AMD EPYC).", "Our DFT code, DD-RSH-CAM's screened stand-in single point with band energies (8 atoms, 75 k-points, bands at 1 k-point): 45 s on 16 vCPUs (AMD EPYC).", "Our DFT code, r²SCAN single point, 2 runs (8 atoms): 6 s (36 k-points) and 11 s (147 k-points) on 4 vCPUs (AMD EPYC).", "Our DFT code, r²SCAN single point with band energies, 3 runs (8 atoms): from 11 s (5×5×5 k-mesh, bands at 3 k-points) to 21 s (5×5×5 k-mesh, bands at 61 k-points) on 4 vCPUs, summing to 43 s.", "Our DFT code, HSE06 single point with band energies (8 atoms, 75 k-points, bands at 1 k-point): 46 s on 16 vCPUs (Intel Xeon 6975P-C).", "Our DFT code, HSE06 single point (8 atoms, 75 k-points): 53 s on 16 vCPUs (Intel Xeon).", "Our DFT code, r²SCAN DFPT Γ-point phonons, permittivity and Born charges with their ground state (8 atoms, 147 k-points, further k-points of its own for the field's response): 2.3 min on 16 vCPUs (AMD EPYC).", "pydefect, finite-size charge corrections, 17 runs: 2 to 4 s each on 4 vCPUs, summing to 43 s.", "Its runs, timed or not, include those on the perfect crystal, and the semilocal search for the defect's structures."]}}